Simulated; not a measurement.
{"formula": "Y2FeAgC", "space_group": "P4/mmm", "property": "altermagnetism and spin splitting", "method": {"name": "r²SCAN", "program": "dft", "known_error": "Its classing of a given order agreed with a second analysis for all 137 antiferromagnets in our tests, so it is as sure as the calculated order and structure."}, "notes": ["In the calculated order, spins are opposed in all of the Fe–Fe pairs at 3.74 Å and in none at 5.01 Å. The real crystal's pattern can be another.", "The remaining notes are on the crystal's structure and ground state.", "r²SCAN can give a metal moments that are too large, or that the real one lacks, and can choose the wrong order."], "values": {"is_altermagnet": false, "largest_spin_moment_within_a_sphere_μB": 2.03}, "structure": {"cell": {"a": 5.007, "c": 3.743}, "sites": [["Y", "2e", 0, 0.5, 0.5], ["Fe", "1a", 0, 0, 0], ["Ag", "1c", 0.5, 0.5, 0], ["C", "1b", 0, 0, 0.5]], "relaxed_in": "r²SCAN", "starting_structure": "a calculated one from the Open Quantum Materials Database"}, "ground_state": {"method": "r²SCAN", "program": "dft", "energy_above_hull_meV_per_atom": 0, "magnetic_order": "antiferromagnetic"}, "notes_on_the_results": {"notes": ["It isn't an altermagnet, since a translation takes one spin's atoms to the other's, which makes the two spins' bands the same at every k-point. None of the orders that were searched is one."]}}